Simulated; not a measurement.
{"molecule": "HfF4(thf)", "what": "How tetrafluoro(tetrahydrofuran)hafnium ionises, takes up an electron and breaks into ions, in the gas", "formula": "C4H8F4HfO", "ligands": {"thf": "tetrahydrofuran"}, "about": "Each species is calculated as one molecule in vacuum, in its lowest form found. Molecules are chosen to fill series, and some have never been made.", "series": ["The ions of MF4(thf), in the gas", "The ions of Hf(thf)X4, in the gas", "The ions of HfF4L (L neutral), in the gas", "Ions by the loss of F from MF4(thf), in the gas", "Ions by the loss of X from Hf(thf)X4, in the gas", "Ions by the loss of F from HfF4L (L neutral), in the gas", "Ions by the loss of thf from MF4(thf), in the gas", "Ions by the loss of thf from Hf(thf)X4, in the gas", "Ions by the loss of L from HfF4L (L neutral), in the gas"], "method": {"program": "PySCF 2.15.1, with density fitting. Our own code converges most of its orbitals, by direct minimisation, moves the atoms, and does some of its sums in a faster order.", "structures": "Relaxed in ωB97X-D3(BJ) and def2-TZVP (def2-SVP on C and H past 12 atoms), with core potentials beyond Kr, and with diffuse s and p functions for an anion. Differences of its forces gave the harmonic vibrations. Hirshfeld's charges and spins rest on spherical, spin-restricted Hartree–Fock atoms in their ground configurations, with fractional fillings.", "search": "A neutral's shapes, conformers and spins were searched with the learned potential OrbMol-v2, and then with DFT. Each ion was relaxed in its likely spins, first in def2-SVP, from the neutral's structure, from forms that the potential proposed and, with up to 8 atoms, from stretched and bent ones. It's the lowest form that any start reached, even if its bonds changed. Other isomers weren't searched for, and may lie lower. For HfF4(thf)⁻ and HfF3(thf)⁻, a low form with other bonds that the search had passed over was then tried in ωB97M-V. Whatever its spin, such a further form is given only if, with the shared terms, it's over 0.05 eV below the first in ωB97M-V, and below it in another functional too.", "energies": "Differences of single points on those structures, with all electrons and scalar relativity (X2C), in x2c-TZVPPall with diffuse s, p and d functions (on H, x2c-TZVPall with a diffuse s). Each electronic state is the lowest found in ωB97X-D3(BJ), and the other methods start from it. Open shells are unrestricted, and so is a singlet where that was found to lower it. The main method is ωB97M-V, whose VV10 term is added after convergence, and B2GP-PLYP is a double hybrid. Each species has the spin that is lowest in ωB97M-V, unless all three other functionals put another lower. PBE0, and r²SCAN more so, tend to spread a hole or an extra electron too widely, which makes such ions too stable. An anion counts only if it holds its electron, in ωB97M-V and at its own structure, since the energy of one that doesn't depends on the basis.", "shared_terms": "Every method's value includes the same spin–orbit shift, from two-component X2C with Boettger's screening, in a split-valence basis, with 30% exact and 70% non-collinear Slater exchange, whose spin part is scaled where a transition metal's spin would otherwise change. In tests that scaling itself lowered a state by up to 0.14 eV (2% of an ionisation energy), and which states had it isn't recorded. The shift can also miss much of a degenerate level's lowering, which matters most in small radicals of heavy metals. Adiabatic values and thresholds are for 0 K, with the same unscaled zero-point energies. Vertical ones have none. An affinity is positive where the anion lies below the neutral.", "neutrals_whose_search_was_refined_in_PBE0-D3(BJ)_in_dft": ["HfF4(thf)", "HfF4", "THF"]}, "checks_against_measurements": ["On 24 measured vertical ionisation energies of transition metals' compounds (d⁰ and d¹⁰ halides and oxides, metallocenes and two carbonyls), ωB97M-V is off by a mean of 0.22 eV (2.3%), which passes the limit of 5% that was set beforehand, as do its trends. It had no case like this one, so this counts as unchecked.", "On 23 measured adiabatic ionisation energies of transition metals' compounds (small oxides, carbonyls, Cp compounds and three monofluorides), ωB97M-V is off by a mean of 0.22 eV (2.9%), which passes the limit of 5% that was set beforehand, as do its trends. It had no case like this one, so this counts as unchecked.", "On 36 measured adiabatic electron affinities of transition metals' compounds (mostly oxides and carbonyls, with only two halides), ωB97M-V is off by a mean of 0.20 eV (9.8%), which passes the limit of 12% that was set beforehand, as do its trends. It had no case like this one, so this counts as unchecked.", "On 14 measured vertical detachment energies (two thirds of them of metal halides' closed-shell anions), ωB97M-V is off by a mean of 0.13 eV (2.7%), but that is too few to judge. It gave no value for 1 more. Its mean signed error is -2.0%, and its largest is 0.22 eV. Its differences between related molecules are 17% off, and 5 of the 5 that are clearly not zero have the right sign. The other methods' mean errors are PBE0-D3(BJ) 11.1% on 14, r²SCAN-D4 15.0% on 14, B2GP-PLYP-D3(BJ) 5.4% on 14, CCSD(T) 1.2% on 14.", "On 16 measured thresholds of dissociative ionisation (of halomethanes, three hydrides and three carbonyls), ωB97M-V is off by a mean of 0.25 eV (2.1%), which passes the limit of 3% that was set beforehand, as do its trends. It had no case like this one, so this counts as unchecked.", "Vertical affinities and the other thresholds have no check of their own."], "check_of_the_search": "120 of these molecules, of up to 25 atoms, were drawn at random and calculated again from other starts, with twice the search. Of 63 main-group ones, 59 kept their ionisation energies and adiabatic affinity within 0.05 eV (about 0.5% of an ionisation energy), and in 1 a value changed by over 0.2 eV or only one search found the ion. Of 57 with a transition metal, 54 kept their ionisation energies and adiabatic affinity within 0.05 eV (about 0.5% of an ionisation energy), and in none a value changed by over 0.2 eV or only one search found the ion.", "check_in_a_second_code": "Psi4 1.11 repeated ωB97M-V's single points for 56 small molecules drawn at random, from its own first guess and with no search for the electronic state. Of 99 adiabatic ionisation energies and affinities, 88 agree within 0.02 eV (about 0.2% of an ionisation energy, or 1% of an affinity), and 9 differ by over 0.1 eV. In 8 of those Psi4's total energies are the higher, as they would be if it stopped in a higher state. The median difference is 0.3 meV. ", "doubts": ["Some of these results are doubtful; see the notes after them."], "ionisation": {"vertical_ionisation_energy": {"eV": {"ωB97M-V": 11.19, "PBE0-D3(BJ)": 10.96, "r²SCAN-D4": 10.66, "B2GP-PLYP-D3(BJ)": 11.33}, "agreement": "They agree on its sign, and span 0.67 eV (6% of ωB97M-V's).", "of_which_eV": {"spin–orbit": 0.0}}, "adiabatic_ionisation_energy": {"the_ion_is": "loosely held pieces", "eV": {"ωB97M-V": 10.03, "PBE0-D3(BJ)": 9.75, "r²SCAN-D4": 9.68, "B2GP-PLYP-D3(BJ)": 10.18}, "agreement": "They agree on its sign, and span 0.50 eV (5% of ωB97M-V's).", "of_which_eV": {"zero-point": -0.13, "spin–orbit": -0.01}}, "the_ion's_relaxation_from_the_neutral's_structure_in_ωB97M-V_eV": -1.03, "the_orbital_that_is_emptied_in_ωB97M-V": {"percent_on": {"O 2p": 60, "H 1s": 22, "C 2p": 14}, "rms_radius_Å": 1.6, "without_that_electron_it_is_a": "doublet"}, "notes": ["HfF4(thf)⁺ has 1 stretched or broken Hf–O bond (4.26 Å). Without the long bond, its pieces are HfF4 (Hirshfeld charge +0.08) and C4H8O (Hirshfeld charge +0.92).", "A spectrum is unlikely to show the adiabatic value, since that form is so unlike the neutral, and a barrier may lie between them."]}, "attachment": {"adiabatic_electron_affinity": {"eV": {"ωB97M-V": -0.42, "PBE0-D3(BJ)": -0.4, "r²SCAN-D4": -0.38, "B2GP-PLYP-D3(BJ)": -0.42}, "agreement": "They agree on its sign, and span 0.04 eV (10% of ωB97M-V's).", "of_which_eV": {"zero-point": 0.03, "spin–orbit": -0.03}}, "anion's_vertical_detachment_energy": {"eV": {"ωB97M-V": 1.67, "PBE0-D3(BJ)": 1.76, "r²SCAN-D4": 1.76, "B2GP-PLYP-D3(BJ)": 1.71}, "agreement": "They agree on its sign, and span 0.09 eV (5% of ωB97M-V's).", "of_which_eV": {"spin–orbit": 0.01}}, "the_extra_electron's_orbital_in_the_relaxed_anion_in_ωB97M-V": {"percent_on": {"Hf 6s": 42, "Hf 5d": 38, "beyond the free atoms' filled and partly filled shells": 14}, "rms_radius_Å": 1.9, "without_that_electron_it_is_a": "singlet"}, "notes": ["At the neutral's structure, HfF4(thf)⁻ isn't bound in these calculations, so no vertical affinity is given.", "In ωB97M-V the anion lies above the neutral and a free electron, so it's at best metastable.", "With its dipole of 6.9 D in ωB97M-V, the neutral probably does hold an electron at its own structure, in a diffuse orbital, by up to a few tenths of an eV."]}, "breaking": {"a_threshold_is": "The least energy that an electron has to bring, for two parts at rest in their lowest forms. An ion can appear later than that, since no barrier or rate of breaking is calculated, and attachment happens only at the molecule's resonances, which aren't calculated either. A negative threshold means that the step gives out energy. To break a bond into neutrals or an ion pair, an electron usually has to excite the molecule first, which can take several eV more than the energy given. Only the breaks that are listed were calculated, and another, such as one within a ligand or the loss of H2 or HX, may need less.", "breaks": [{"parts": [{"species": "HfF3(thf)", "name": "trifluoro(tetrahydrofuran)hafnium", "spins": {"HfF3(thf)": "doublet", "HfF3(thf)⁺": "singlet", "HfF3(thf)⁻": "singlet"}, "in_ωB97M-V_eV": {"adiabatic ionisation energy": 5.31, "adiabatic electron affinity": 0.53}}, {"species": "F", "name": "fluorine atom", "spins": {"F": "doublet", "F⁺": "triplet", "F⁻": "singlet"}, "in_ωB97M-V_eV": {"adiabatic ionisation energy": 17.43, "adiabatic electron affinity": 3.34}}], "thresholds": [{"bond dissociation energy at 0 K": "HfF4(thf) → HfF3(thf) + F", "eV": {"ωB97M-V": 7.04, "PBE0-D3(BJ)": 6.84, "r²SCAN-D4": 6.98, "B2GP-PLYP-D3(BJ)": 7.02}, "agreement": "They agree on its sign, and span 0.20 eV (3% of ωB97M-V's).", "of_which_eV": {"zero-point": -0.07, "spin–orbit": 0.03}}, {"dissociative ionisation": "e⁻ + HfF4(thf) → HfF3(thf)⁺ + F + 2 e⁻", "eV": {"ωB97M-V": 12.35, "PBE0-D3(BJ)": 12.17, "r²SCAN-D4": 12.34, "B2GP-PLYP-D3(BJ)": 12.31}, "agreement": "They agree on its sign, and span 0.18 eV (1% of ωB97M-V's).", "of_which_eV": {"zero-point": -0.06, "spin–orbit": -0.02}, "dissociation_energy_of_HfF4(thf)⁺_into_these_in_ωB97M-V_eV": 2.32}, {"dissociative ionisation": "e⁻ + HfF4(thf) → HfF3(thf) + F⁺ + 2 e⁻", "eV": {"ωB97M-V": 24.47, "PBE0-D3(BJ)": 24.27, "r²SCAN-D4": 24.5, "B2GP-PLYP-D3(BJ)": 24.39}, "agreement": "They agree on its sign, and span 0.23 eV (1% of ωB97M-V's).", "of_which_eV": {"zero-point": -0.07, "spin–orbit": 0.03}, "dissociation_energy_of_HfF4(thf)⁺_into_these_in_ωB97M-V_eV": 14.44}, {"dissociative attachment": "e⁻ + HfF4(thf) → HfF3(thf)⁻ + F", "eV": {"ωB97M-V": 6.51, "PBE0-D3(BJ)": 6.4, "r²SCAN-D4": 6.58, "B2GP-PLYP-D3(BJ)": 6.48}, "agreement": "They agree on its sign, and span 0.18 eV (3% of ωB97M-V's).", "of_which_eV": {"zero-point": -0.1, "spin–orbit": 0.05}, "dissociation_energy_of_HfF4(thf)⁻_into_these_in_ωB97M-V_eV": 6.09}, {"dissociative attachment": "e⁻ + HfF4(thf) → HfF3(thf) + F⁻", "eV": {"ωB97M-V": 3.7, "PBE0-D3(BJ)": 3.62, "r²SCAN-D4": 3.69, "B2GP-PLYP-D3(BJ)": 3.67}, "agreement": "They agree on its sign, and span 0.08 eV (2% of ωB97M-V's).", "of_which_eV": {"zero-point": -0.07, "spin–orbit": 0.03}, "dissociation_energy_of_HfF4(thf)⁻_into_these_in_ωB97M-V_eV": 3.28}, {"ion pair": "e⁻ + HfF4(thf) → HfF3(thf)⁺ + F⁻ + e⁻", "eV": {"ωB97M-V": 9.02, "PBE0-D3(BJ)": 8.95, "r²SCAN-D4": 9.05, "B2GP-PLYP-D3(BJ)": 8.96}, "agreement": "They agree on its sign, and span 0.10 eV (1% of ωB97M-V's).", "of_which_eV": {"zero-point": -0.06, "spin–orbit": -0.01}}]}, {"parts": [{"species": "HfF4", "name": "hafnium tetrafluoride", "spins": {"HfF4": "singlet", "HfF4⁺": "doublet", "HfF4⁻": "doublet"}, "in_ωB97M-V_eV": {"adiabatic ionisation energy": 14.04, "adiabatic electron affinity": 0.38}}, {"species": "THF", "name": "tetrahydrofuran", "spins": {"THF": "singlet", "THF⁺": "doublet"}, "in_ωB97M-V_eV": {"adiabatic ionisation energy": 9.22}, "notes": ["No form of THF⁻ was found that holds its electron and lies less than 1 eV above THF, in ωB97X-D3(BJ) and without zero-point energy."]}], "thresholds": [{"bond dissociation energy at 0 K": "HfF4(thf) → HfF4 + THF", "eV": {"ωB97M-V": 1.07, "PBE0-D3(BJ)": 0.96, "r²SCAN-D4": 1.02, "B2GP-PLYP-D3(BJ)": 1.13}, "agreement": "They agree on its sign, and span 0.17 eV (16% of ωB97M-V's).", "of_which_eV": {"zero-point": -0.06, "spin–orbit": -0.02}}, {"dissociative ionisation": "e⁻ + HfF4(thf) → HfF4⁺ + THF + 2 e⁻", "eV": {"ωB97M-V": 15.1, "PBE0-D3(BJ)": 14.83, "r²SCAN-D4": 14.75, "B2GP-PLYP-D3(BJ)": 15.38}, "agreement": "They agree on its sign, and span 0.63 eV (4% of ωB97M-V's).", "of_which_eV": {"zero-point": -0.08, "spin–orbit": 0.01}, "dissociation_energy_of_HfF4(thf)⁺_into_these_in_ωB97M-V_eV": 5.07}, {"dissociative ionisation": "e⁻ + HfF4(thf) → HfF4 + THF⁺ + 2 e⁻", "eV": {"ωB97M-V": 10.29, "PBE0-D3(BJ)": 10.01, "r²SCAN-D4": 9.94, "B2GP-PLYP-D3(BJ)": 10.45}, "agreement": "They agree on its sign, and span 0.51 eV (5% of ωB97M-V's).", "of_which_eV": {"zero-point": -0.15, "spin–orbit": -0.02}, "dissociation_energy_of_HfF4(thf)⁺_into_these_in_ωB97M-V_eV": 0.26}, {"dissociative attachment": "e⁻ + HfF4(thf) → HfF4⁻ + THF", "eV": {"ωB97M-V": 0.69, "PBE0-D3(BJ)": 0.55, "r²SCAN-D4": 0.59, "B2GP-PLYP-D3(BJ)": 0.73}, "agreement": "They agree on its sign, and span 0.18 eV (26% of ωB97M-V's).", "of_which_eV": {"zero-point": -0.1, "spin–orbit": 0.04}, "dissociation_energy_of_HfF4(thf)⁻_into_these_in_ωB97M-V_eV": 0.27}, {"ion pair": "e⁻ + HfF4(thf) → HfF4⁻ + THF⁺ + e⁻", "eV": {"ωB97M-V": 9.91, "PBE0-D3(BJ)": 9.6, "r²SCAN-D4": 9.51, "B2GP-PLYP-D3(BJ)": 10.05}, "agreement": "They agree on its sign, and span 0.54 eV (5% of ωB97M-V's).", "of_which_eV": {"zero-point": -0.2, "spin–orbit": 0.04}}]}], "notes": ["In ωB97M-V the lowest dissociative ionisation here is e⁻ + HfF4(thf) → HfF4 + THF⁺ + 2 e⁻, at 10.29 eV. It's the lowest in the other methods too.", "In ωB97M-V the lowest dissociative attachment here is e⁻ + HfF4(thf) → HfF4⁻ + THF, at 0.69 eV. It's the lowest in the other methods too."]}, "structures": [{"species": "HfF4(thf)", "spin": "singlet", "in_ωB97X-D3(BJ)": {"parts": [{"part": "Hf", "count": 1, "Hirshfeld_charge_e": 0.88}, {"part": "F", "count": 3, "distances_Å": {"Hf–F": 1.929}, "Hirshfeld_charge_e": -0.29}, {"part": "F", "count": 1, "distances_Å": {"Hf–F": 1.918}, "Hirshfeld_charge_e": -0.29}, {"part": "thf", "count": 1, "distances_Å": {"Hf–O": 2.284}, "Hirshfeld_charge_e": 0.29}], "angles_degrees": {"F–Hf–F": [99, 100, 115, 116, 121], "F–Hf–O": [80, 82, 178]}, "zero_point_energy_eV": 3.482, "atoms_Å": "Hf 0.000 0.000 0.000; F 0.934 -1.162 -1.224; F -0.588 1.760 -0.530; F -1.703 -0.882 0.009; F 0.484 -0.210 1.854; C 4.223 1.276 0.719; C 3.701 2.655 0.307; C 2.195 2.451 0.355; O 2.010 1.081 -0.091; C 3.249 0.327 0.030; H 4.163 1.157 1.813; H 5.262 1.093 0.412; H 4.031 3.463 0.976; H 4.020 2.904 -0.718; H 1.799 2.538 1.381; H 1.613 3.095 -0.316; H 3.044 -0.588 0.603; H 3.561 0.050 -0.988"}}, {"species": "HfF4(thf)⁺", "spin": "doublet", "⟨S²⟩_in_ωB97M-V": 0.75, "starts_relaxed": {"by the learned potential": 22, "by DFT": 3}, "in_ωB97X-D3(BJ)": {"parts": [{"part": "Hf", "count": 1, "Hirshfeld_charge_e": 1.09, "Hirshfeld_spin": 0.0}, {"part": "F", "count": 2, "distances_Å": {"Hf–F": 1.921}, "Hirshfeld_charge_e": -0.26, "Hirshfeld_spin": 0.0}, {"part": "F", "count": 2, "distances_Å": {"Hf–F": 1.889}, "Hirshfeld_charge_e": -0.24, "Hirshfeld_spin": 0.0}, {"part": "thf", "count": 1, "distances_Å": {"Hf–O": 4.258}, "Hirshfeld_charge_e": 0.92, "Hirshfeld_spin": 0.99}], "angles_degrees": {"F–Hf–F": [98, 110, 111, 114], "F–Hf–O": [44, 56, 111, 134]}, "zero_point_energy_eV": 3.35, "atoms_Å": "Hf 0.000 0.000 0.000; F 1.852 -0.243 -0.449; F -1.053 0.265 -1.546; F -0.600 -1.418 1.093; F 0.177 1.624 1.019; C 4.283 1.064 1.677; C 3.866 2.415 2.278; C 3.009 3.006 1.170; O 3.476 2.459 -0.047; C 4.382 1.377 0.194; H 3.514 0.293 1.839; H 5.233 0.687 2.079; H 3.307 2.319 3.218; H 4.737 3.064 2.462; H 1.938 2.663 1.197; H 2.953 4.101 1.028; H 4.126 0.593 -0.539; H 5.362 1.808 -0.119"}}, {"species": "HfF4(thf)⁻", "spin": "doublet", "⟨S²⟩_in_ωB97M-V": 0.75, "starts_relaxed": {"by the learned potential": 22, "by DFT": 3}, "in_ωB97X-D3(BJ)": {"parts": [{"part": "Hf", "count": 1, "Hirshfeld_charge_e": 0.35, "Hirshfeld_spin": 0.93}, {"part": "F", "count": 3, "distances_Å": {"Hf–F": 1.993}, "Hirshfeld_charge_e": -0.34, "Hirshfeld_spin": 0.01}, {"part": "F", "count": 1, "distances_Å": {"Hf–F": 1.978}, "Hirshfeld_charge_e": -0.36, "Hirshfeld_spin": 0.01}, {"part": "thf", "count": 1, "distances_Å": {"Hf–O": 2.553}, "Hirshfeld_charge_e": 0.03, "Hirshfeld_spin": 0.04}], "angles_degrees": {"F–Hf–F": [88, 89, 91, 160, 168], "F–Hf–O": [79, 81, 88]}, "zero_point_energy_eV": 3.449, "atoms_Å": "Hf 0.000 0.000 0.000; F 1.399 -1.337 -0.475; F -0.954 1.736 0.132; F -0.935 -0.420 -1.691; F 1.210 0.625 1.468; C 3.730 1.076 -0.637; C 3.274 2.402 0.012; C 1.923 2.702 -0.667; O 1.554 1.501 -1.360; C 2.775 0.917 -1.819; H 3.571 0.240 0.058; H 4.787 1.086 -0.950; H 3.140 2.277 1.095; H 3.992 3.220 -0.165; H 1.107 2.935 0.028; H 2.014 3.515 -1.412; H 2.565 -0.126 -2.087; H 3.125 1.476 -2.710"}}], "notes_on_the_results": {"doubts": ["The methods disagree on the form of HfF4(thf)⁻: another is lower in PBE0-D3(BJ), by up to 0.13 eV."]}, "run_times": ["ωB97X-D3(BJ) relaxations of a neutral species, with its vibrations, and its single points in four functionals and with spin–orbit coupling, and its ions at that structure, its Hartree–Fock orbitals and its dipole in small fields, in PySCF (18 atoms): 806 s on 16 vCPUs (AMD EPYC).", "search over the ions' shapes, conformers and spins, with the learned potential OrbMol-v2, 4 runs (5 to 18 atoms): 17 to 102 s each on 4 vCPUs (AMD EPYC).", "ωB97X-D3(BJ) relaxations of a cation, with its vibrations, and its single points in four functionals and with spin–orbit coupling, in PySCF (18 atoms): 2,596 s on 16 vCPUs (AMD EPYC).", "ωB97X-D3(BJ) relaxations of an anion, with its vibrations, and its single points in four functionals and with spin–orbit coupling, in PySCF (18 atoms): 1,811 s on 16 vCPUs (AMD EPYC).", "ωB97X-D3(BJ) relaxations of an anion, with its vibrations, and its single points in four functionals and with spin–orbit coupling, in PySCF, 3 runs (17 to 18 atoms): 634 to 2,313 s each on 8 vCPUs (AMD EPYC, Intel Xeon).", "search over shapes, conformers and spins, with the learned potential OrbMol-v2 (17 atoms): 64 s on 4 vCPUs (AMD EPYC).", "ωB97X-D3(BJ) relaxations of a neutral species, with its vibrations, and its single points in four functionals and with spin–orbit coupling, and its ions at that structure, its Hartree–Fock orbitals and its dipole in small fields, in PySCF (17 atoms): 1,407 s on 8 vCPUs (AMD EPYC).", "ωB97X-D3(BJ) relaxations of a cation, with its vibrations, and its single points in four functionals and with spin–orbit coupling, in PySCF (17 atoms): 818 s on 8 vCPUs (AMD EPYC).", "ωB97X-D3(BJ) relaxations of a neutral species, with its vibrations, and its single points in four functionals and with spin–orbit coupling, and its ions at that structure, its Hartree–Fock orbitals and its dipole in small fields, in PySCF, 3 runs (1 to 13 atoms): 14 to 573 s each on 4 vCPUs (AMD EPYC).", "ωB97X-D3(BJ) relaxations of a cation, with its vibrations, and its single points in four functionals and with spin–orbit coupling, in PySCF, 3 runs (1 to 13 atoms): 10 to 1,082 s each on 4 vCPUs (AMD EPYC).", "ωB97X-D3(BJ) relaxations of an anion, with its vibrations, and its single points in four functionals and with spin–orbit coupling, in PySCF, 2 runs (1 to 5 atoms): 13 to 763 s each on 4 vCPUs (AMD EPYC).", "ωB97X-D3(BJ) relaxations of an anion, in PySCF (13 atoms): 40 s on 4 vCPUs (Intel Xeon)."]}